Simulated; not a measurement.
{"title": "Diffusion of Cr through Au, by vacancies", "series": ["Cr in elemental metals, on the host's site", "Guests in Au, on the host's site"], "method": "Plane-wave PAW DFT in our DFT code, in a neutral periodic cell of the ideal crystal, of fixed size, at 0 K, with no zero-point energy or spin–orbit coupling. The learned potential PET-MAD-S 1.6 proposed starting structures, and gives none of the values. r²SCAN relaxed them with quicker settings: a 2×2×2 k-mesh, a smearing of 0.2 eV, coarser grids, larger cores for a host's late metals, and plane waves that fade out around 390 eV. r²SCAN's energies are single points at those structures, on a 6×6×6 mesh (interpolated from a coarser one) with that cutoff at 510 eV and a search for lower electronic and magnetic states, and are extrapolated from a smearing of 0.1 eV to none. PBEsol, RPBE and optB86b-vdW gave single points on the coarse mesh, with spin only where r²SCAN has moments and with those structures stretched to each one's own lattice, and take r²SCAN's correction for the mesh.", "search": "The potential found 3 forms and tried 31 paths between them. r²SCAN then made 4 relaxations, screened the saddles that could matter by single points, and made 2 climbing-image elastic bands, from bent starts. No saddle's vibrations were calculated. The search allows one vacancy, within 5.3 Å of the guest, and at most one host atom on a wrong site, so it leaves out clusters of vacancies. This is diffusion through the perfect lattice, while in a real film grain boundaries are often much faster.", "definitions": "The migration barrier is the highest saddle of the lowest path found on which the guest can travel without end, over the defect's lowest form. The pair has to travel as a whole, so the vacancy must also get round the guest, or leave it and come back. A binding energy is positive where the two attract. The activation energies are the highest saddle over the lone guest on its site, with and without the cost of making the vacancy, and hold at low temperature while few guests are paired. But where a vacancy costs less than the binding energy, most guests on these sites are paired in equilibrium, so the one with equilibrium vacancies counts from the pair, and equals the migration barrier. Clusters aren't allowed for. A guest that prefers another sort of site has to pay that difference too. A removed host atom joins the host. A relaxation volume is by how much the defect would swell a free crystal, and directions are on the conventional cell's three axes.", "known_errors": "Against measurements, the main method's activation energies were 7% off on average (0.23 eV, and at worst 32% too low, for Pt in Pt) for self-diffusion in 9 metals, and 6% off on average (0.22 eV, and at worst 17% too high, for Al in Zr) for 14 solutes in Ni, W, Ti and Zr. Differences between guests in one host were off by 0.28 eV, which is 74% of their mean size, and 10 of the 11 over 0.3 eV had the right sign. That misses our mark for the differences. The barrier wasn't checked apart from the other terms. In tests, a final mesh 1.6 times as dense moved 9 barriers by 0.01 eV on average (0.4% of their size, and 0.03 eV at most), and 21 vacancies' formation energies by 0.03 eV on average (1.4% of their size, and 0.13 eV at most). Cells of twice the size moved 14 barriers by 0.09 eV on average (3.0% of their size, and 0.39 eV at most), and 12 vacancies' formation energies by 0.07 eV on average (2.3% of their size, and 0.29 eV at most). VASP in our DFT code's place moved 7 barriers by 0.01 eV on average (0.3% of their size, and 0.02 eV at most), and 4 vacancies' formation energies by 0.01 eV on average (0.3% of their size, and 0.02 eV at most). The search can miss a lower path or form. Of 53 routes that a test searched again, twice as hard and with other potentials, 4 ended with a saddle or a resting form over 0.1 eV lower, and 2 with one that much higher, by up to 23% of the barrier. Binding energies are less sure in proportion. The denser mesh moved 7 of them by 0.03 eV on average (9% of their size, and 0.06 eV at most), and the larger cells moved 10 by 0.04 eV (10%, and 0.14 eV at most).", "host": {"name": "Au", "structure": "face-centred cubic", "space_group": "Fm-3m (225)", "r²SCAN lattice constants, Å": [4.125, 4.125, 4.125], "r²SCAN bulk modulus, GPa": 154, "supercell": "108 sites, at least 12.37 Å from their images"}, "values": {"migration barrier, eV": {"r²SCAN": 0.81, "PBEsol": 1.02, "RPBE": 0.81, "optB86b-vdW": 0.92}, "vacancy's formation energy, eV": {"r²SCAN": 0.43, "PBEsol": 0.66, "RPBE": 0.29, "optB86b-vdW": 0.61}, "activation energy with equilibrium vacancies, eV": {"r²SCAN": 1.23, "PBEsol": 1.68, "RPBE": 1.09, "optB86b-vdW": 1.52}, "binding energy of the lowest pair, eV": {"r²SCAN": 0.01, "PBEsol": 0.01, "RPBE": 0.01, "optB86b-vdW": 0.02}, "activation energy at a fixed concentration of vacancies, eV": {"r²SCAN": 0.8, "PBEsol": 1.02, "RPBE": 0.8, "optB86b-vdW": 0.9}, "r²SCAN binding energy of a pair 5.05 Å apart, eV": -0.01, "the path's highest hop that moves the guest": {"in which": "the guest moves 2.86 Å", "its top over the lowest pair, eV": {"r²SCAN": 0.81, "PBEsol": 1.02, "RPBE": 0.81, "optB86b-vdW": 0.92}}, "directions": "That barrier is for travel in all three dimensions.", "agreement": "r²SCAN, PBEsol, RPBE and optB86b-vdW put the migration barrier from 0.81 to 1.02 eV, a spread of 26% of r²SCAN's value."}, "rates": {"about": "Each is log₁₀ of a rate in s⁻¹, as ν exp(−E/kT) with that functional's energy. ν is 2.7 THz, the frequency in a sine-shaped well of the limiting hop's r²SCAN height, length and mass. That leaves out the entropy and the number of equivalent hops, which can add two or more decades, and an error of 0.1 eV is 0.75 decades at 400 °C.", "one pair's passages over the highest saddle": {"100 °C": {"r²SCAN": 1.5, "PBEsol": -1.4, "RPBE": 1.5, "optB86b-vdW": 0.0}, "400 °C": {"r²SCAN": 6.4, "PBEsol": 4.8, "RPBE": 6.4, "optB86b-vdW": 5.5}, "800 °C": {"r²SCAN": 8.6, "PBEsol": 7.6, "RPBE": 8.6, "optB86b-vdW": 8.1}}, "one guest atom's, with equilibrium vacancies": {"100 °C": {"r²SCAN": -4.2, "PBEsol": -10.2, "RPBE": -2.2, "optB86b-vdW": -8.0}, "400 °C": {"r²SCAN": 3.2, "PBEsol": -0.1, "RPBE": 4.3, "optB86b-vdW": 1.1}, "800 °C": {"r²SCAN": 6.7, "PBEsol": 4.6, "RPBE": 7.3, "optB86b-vdW": 5.3}}}, "the lowest form, in r²SCAN": {"form": "The guest is on a site of Au, 0.02 Å from its centre. Empty site: Au (4.1 Å from the guest).", "guest's nearest atoms' distances, Å": {"Au": [2.87, 2.87, 2.87, 2.87, 2.87, 2.87, 2.87, 2.87, 2.89, 2.89, 2.89, 2.89]}, "guest's Bader charge, e": 1.05, "guest's Bader volume, Å³": 11.2, "guest's moment, μB": 3.82, "relaxation volume, Å³": -8.6, "atoms around the guest (x y z from it, Å)": "Au 0.00 -2.06 2.00; Au 2.00 -2.06 0.00; Au -2.03 0.00 2.03; Au 2.03 0.00 2.03; Au -2.00 -2.06 0.00; Au -2.03 0.00 -2.03; Au 0.00 -2.06 -2.00; Au 2.03 0.00 -2.03; Au 0.00 2.05 2.03; Au 2.03 2.05 0.00; Au -2.03 2.05 0.00; Au 0.00 2.05 -2.03"}, "the highest saddle, in r²SCAN": {"on a hop in which": "the guest moves 2.86 Å", "guest's nearest atoms' distances, Å": {"Au": [2.66, 2.66, 2.66, 2.66, 3.05, 3.05, 3.06, 3.06]}, "guest's Bader charge, e": 1.0, "guest's Bader volume, Å³": 13.9, "guest's moment, μB": 4.01, "relaxation volume, Å³": -5.0, "atoms around the guest (x y z from it, Å)": "Au -1.04 1.04 -2.22; Au -1.04 1.03 2.22; Au 1.04 -1.04 -2.21; Au 1.04 -1.04 2.22; Au -0.91 2.91 0.00; Au -2.91 0.91 0.00; Au 2.92 -0.92 0.00; Au 0.92 -2.92 0.00"}, "path": {"about": "Energies here are r²SCAN's with the quicker settings, over form A, which is the lowest with the final ones. These hops can be repeated without end, and each round advances the guest by 2.06 Å along [1 0 0] on average.", "forms": {"A": {"energy, eV": 0.0, "form": "The guest is on a site of Au, 0.02 Å from its centre. Empty site: Au (4.1 Å from the guest)."}, "B": {"energy, eV": 0.14, "form": "The guest is on a site of Au, 0.03 Å from its centre. Empty site: Au (2.9 Å from the guest)."}}, "hops": [{"from": "A", "to": "B", "in which": "an atom of Au moves 2.79 Å", "top, eV": 0.52}, {"from": "B", "to": "B", "in which": "the guest moves 2.86 Å", "top, eV": 0.79}, {"from": "B", "to": "A", "in which": "an atom of Au moves 2.79 Å", "top, eV": 0.52}]}, "run_times": ["r²SCAN relaxation of the perfect supercell, in our DFT code (108 atoms): 112 s on 16 vCPUs (AMD EPYC).", "r²SCAN single points at the full cutoff, on the fine mesh with a search for lower electronic states, and on the coarse mesh, in our DFT code, 7 runs (107 to 108 atoms): 37 to 46 s each on one H100.", "single points in PBEsol, RPBE, optB86b-vdW, in our DFT code, 4 runs (107 to 108 atoms): 18 to 109 s each on one H100.", "relaxations of a reference crystal or molecule in each functional, in our DFT code, 4 runs (1 to 2 atoms): 9 to 24 s each on 8 vCPUs (AMD EPYC, Intel Xeon).", "a search for forms and paths with the learned potential PET-MAD-S 1.6, which only proposes structures (107 atoms): 487 s on 8 vCPUs (Intel Xeon).", "a stretch of the search for the lowest path, which is many r²SCAN relaxations and elastic bands, in our DFT code (107 atoms): 93 s on one H100.", "a search for single sites' forms with the learned potential PET-MAD-S 1.6, which only proposes structures, 2 runs (107 to 108 atoms): 116 to 205 s each on 4 vCPUs (AMD EPYC, Intel Xeon).", "r²SCAN relaxations of one site, in our DFT code, 2 runs (107 to 108 atoms): 84 to 358 s each on 8 vCPUs (AMD EPYC, AMD EPYC 9755)."]}